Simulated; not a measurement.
{"material": "amorphous Zr₀.₇Zn₀.₃O₁.₂₄N₀.₃₁ on 4H-SiC", "family": "amorphous insulators on GaN and silicon carbide", "design": {"channel": "4H-SiC", "host": "Zr", "guest": "Zn", "share": 0.3, "nitrogen": 0.2}, "what": "one periodic stack of amorphous Zr₀.₇Zn₀.₃O₁.₂₄N₀.₃₁ and 4H-SiC(0001), with two interfaces", "formula": "Zn12Zr28C120H24N14O59Si120", "method": "Quenched from the melt with the learned potential PET-MAD, and partly relaxed in r²SCAN with the channel's inner planes held. The barriers use this stack's line-up, HSE06 edges for the channel, and dielectric-dependent PBE0 edges for the vibrating glass. The channel is two mirrored halves, whose backs are capped with hydrogen and face each other across a gap.", "check_against_measurements": {"summary": "Barriers for holes were compared with 18 photoemission values from three groups, mostly of simple oxides on GaN. A change of insulator within one group's values was 0.63 eV off, against 1.03 eV for predicting no change, but among the metal oxides alone it was hardly better than predicting no change. Barriers for electrons failed the same check (1.6 eV off, no better than no change), and oxynitrides, the interface's own dipole and the other properties are unchecked.", "properties": {"barrier for holes": {"bar": "missed, with an error in a change of 0.63 eV, where 0.5 was allowed and predicting no change gives 1.03", "least_change_taken_as_resolved": "0.65 eV"}}, "failed": {"barrier for electrons": "an error in a change of 1.63 eV, against a bar of 0.50 and 1.60 for predicting no change"}}, "known_limit": "Against 12 measured cases on GaN and SiC, ten of this method's conduction edges were within about 0.8 eV, as often high as low. MgO's was about 3 eV too low, and that of an oxide of Al and Ti 1.5 eV too high. So a change in the barrier for electrons between insulators was no better than predicting none.", "caveats": ["By our own rule, a cell is partly crystallised if its cations' strongest Bragg peak is over half a perfect crystal's. Glassy ones have 0.15 to 0.4 of it, and some lie between.", "The hybrid's gaps of these glasses can miss those of real films by about 2 eV either way. Silica's is 9.9 eV against a measured 8.9 (Afanas'ev and Stesmans, 2000), and MgO's barriers on GaN are 2.3 eV for holes and 0.1 for electrons, against a measured 1.2 and 2.8 (Supardan and colleagues, 2019)."], "quench_ps": 13.8, "partly_crystallised": false, "strongest_bragg_peak_of_the_cations": 0.271, "barriers_ev": {"electrons": 0.301, "holes": 0.712}, "r2scan_gap_at_one_k_point_ev": 1.913, "largest_force_left_ev_angstrom": 0.195, "structure_from_learned_potential": {"lattice_angstrom": [[9.228, 5.328, 0.0], [-9.228, 5.328, 0.0], [0.0, 0.0, 44.01]], "sites_fractional": [["Si", 0.9975, 0.5053, 0.6225], ["Si", 0.168, 0.8341, 0.6222], ["Si", 0.0016, 0.0045, 0.6245], ["Si", 0.1711, 0.3485, 0.6241], ["Si", 0.338, 0.676, 0.6242], ["Si", 0.3305, 0.1655, 0.6235], ["Si", 0.5024, 0.5073, 0.6232], ["Si", 0.6711, 0.842, 0.6233], ["Si", 0.5039, 0.0088, 0.6227], ["Si", 0.669, 0.3411, 0.6224], ["Si", 0.8357, 0.6722, 0.6229], ["Si", 0.835, 0.1717, 0.6211], ["C", 0.1688, 0.6686, 0.6089], ["C", 0.3346, 0.0021, 0.6083], ["C", 0.1669, 0.1741, 0.6098], ["C", 0.3376, 0.5094, 0.6092], ["C", 0.5037, 0.8407, 0.6094], ["C", 0.4988, 0.3369, 0.6095], ["C", 0.6692, 0.6733, 0.609], ["C", 0.8362, 0.0043, 0.6085], ["C", 0.6688, 0.1735, 0.6082], ["C", 0.8337, 0.5063, 0.608], ["C", 0.0023, 0.8383, 0.609], ["C", 0.0019, 0.34, 0.6086], ["Si", 0.1672, 0.6667, 0.5657], ["Si", 0.3334, 0.0003, 0.5655], ["Si", 0.1664, 0.168, 0.5663], ["Si", 0.3339, 0.5015, 0.5659], ["Si", 0.5005, 0.8344, 0.5658], ["Si", 0.4994, 0.3339, 0.566], ["Si", 0.6671, 0.6679, 0.5657], ["Si", 0.834, 0.0003, 0.5655], ["Si", 0.6667, 0.1677, 0.5653], ["Si", 0.8333, 0.5011, 0.5653], ["Si", 0.0003, 0.8344, 0.5658], ["Si", 0.0006, 0.3344, 0.5656], ["C", 0.1667, 0.5, 0.5513], ["C", 0.3333, 0.8333, 0.5513], ["C", 0.1667, 1.0, 0.5513], ["C", 0.3333, 0.3333, 0.5513], ["C", 0.5, 0.6667, 0.5513], ["C", 0.5, 0.1667, 0.5513], ["C", 0.6667, 0.5, 0.5513], ["C", 0.8333, 0.8333, 0.5513], ["C", 0.6667, 1.0, 0.5513], ["C", 0.8333, 0.3333, 0.5513], ["C", 0.0, 0.6667, 0.5513], ["C", 0.0, 0.1667, 0.5513], ["Si", 0.1667, 0.5, 0.5083], ["Si", 0.3333, 0.8333, 0.5083], ["Si", 0.1667, 1.0, 0.5083], ["Si", 0.3333, 0.3333, 0.5083], ["Si", 0.5, 0.6667, 0.5083], ["Si", 0.5, 0.1667, 0.5083], ["Si", 0.6667, 0.5, 0.5083], ["Si", 0.8333, 0.8333, 0.5083], ["Si", 0.6667, 1.0, 0.5083], ["Si", 0.8333, 0.3333, 0.5083], ["Si", 0.0, 0.6667, 0.5083], ["Si", 0.0, 0.1667, 0.5083], ["C", 0.1667, 0.6667, 0.4939], ["C", 0.3333, 0.0, 0.4939], ["C", 0.1667, 0.1667, 0.4939], ["C", 0.3333, 0.5, 0.4939], ["C", 0.5, 0.8333, 0.4939], ["C", 0.5, 0.3333, 0.4939], ["C", 0.6667, 0.6667, 0.4939], ["C", 0.8333, 0.0, 0.4939], ["C", 0.6667, 0.1667, 0.4939], ["C", 0.8333, 0.5, 0.4939], ["C", 0.0, 0.8333, 0.4939], ["C", 0.0, 0.3333, 0.4939], ["Si", 0.1667, 0.6667, 0.451], ["Si", 0.3333, 0.0, 0.451], ["Si", 0.1667, 0.1667, 0.451], ["Si", 0.3333, 0.5, 0.451], ["Si", 0.5, 0.8333, 0.451], ["Si", 0.5, 0.3333, 0.451], ["Si", 0.6667, 0.6667, 0.451], ["Si", 0.8333, 0.0, 0.451], ["Si", 0.6667, 0.1667, 0.451], ["Si", 0.8333, 0.5, 0.451], ["Si", 0.0, 0.8333, 0.451], ["Si", 0.0, 0.3333, 0.451], ["C", 1.0, 0.5, 0.4369], ["C", 0.1667, 0.8333, 0.4369], ["C", 0.0, 0.0, 0.4369], ["C", 0.1667, 0.3333, 0.4369], ["C", 0.3333, 0.6667, 0.4369], ["C", 0.3333, 0.1667, 0.4369], ["C", 0.5, 0.5, 0.4369], ["C", 0.6667, 0.8333, 0.4369], ["C", 0.5, 1.0, 0.4369], ["C", 0.6667, 0.3333, 0.4369], ["C", 0.8333, 0.6667, 0.4369], ["C", 0.8333, 0.1667, 0.4369], ["Si", 1.0, 0.5, 0.3938], ["Si", 0.1667, 0.8333, 0.3938], ["Si", 0.0, 0.0, 0.3938], ["Si", 0.1667, 0.3333, 0.3938], ["Si", 0.3333, 0.6667, 0.3938], ["Si", 0.3333, 0.1667, 0.3938], ["Si", 0.5, 0.5, 0.3938], ["Si", 0.6667, 0.8333, 0.3938], ["Si", 0.5, 1.0, 0.3938], ["Si", 0.6667, 0.3333, 0.3938], ["Si", 0.8333, 0.6667, 0.3938], ["Si", 0.8333, 0.1667, 0.3938], ["C", 0.1667, 0.6667, 0.3795], ["C", 0.3333, 0.0, 0.3795], ["C", 0.1667, 0.1667, 0.3795], ["C", 0.3333, 0.5, 0.3795], ["C", 0.5, 0.8333, 0.3795], ["C", 0.5, 0.3333, 0.3795], ["C", 0.6667, 0.6667, 0.3795], ["C", 0.8333, 0.0, 0.3795], ["C", 0.6667, 0.1667, 0.3795], ["C", 0.8333, 0.5, 0.3795], ["C", 0.0, 0.8333, 0.3795], ["C", 0.0, 0.3333, 0.3795], ["H", 0.1667, 0.6667, 0.3552], ["H", 0.3333, 0.0, 0.3552], ["H", 0.1667, 0.1667, 0.3552], ["H", 0.3333, 0.5, 0.3552], ["H", 0.5, 0.8333, 0.3552], ["H", 0.5, 0.3333, 0.3552], ["H", 0.6667, 0.6667, 0.3552], ["H", 0.8333, 0.0, 0.3552], ["H", 0.6667, 0.1667, 0.3552], ["H", 0.8333, 0.5, 0.3552], ["H", 0.0, 0.8333, 0.3552], ["H", 0.0, 0.3333, 0.3552], ["Si", 0.0081, 0.5026, 0.9992], ["Si", 0.1668, 0.8349, 0.0007], ["Si", 0.0047, 0.0013, 0.9978], ["Si", 0.1714, 0.3354, 0.9983], ["Si", 0.335, 0.6657, 0.0011], ["Si", 0.343, 0.1711, 0.9972], ["Si", 0.5006, 0.5001, 0.9987], ["Si", 0.6712, 0.8354, 0.0078], ["Si", 0.5016, 0.0017, 0.0012], ["Si", 0.6716, 0.3337, 0.0001], ["Si", 0.8368, 0.6623, 0.9977], ["Si", 0.8379, 0.1707, 0.9984], ["C", 0.1708, 0.6697, 0.0149], ["C", 0.3359, 0.0028, 0.014], ["C", 0.1728, 0.1686, 0.0122], ["C", 0.3357, 0.4996, 0.0141], ["C", 0.5029, 0.8346, 0.0146], ["C", 0.5053, 0.3366, 0.0135], ["C", 0.6694, 0.6663, 0.0128], ["C", 0.838, 0.0037, 0.0137], ["C", 0.67, 0.1666, 0.014], ["C", 0.8376, 0.4994, 0.014], ["C", 0.9988, 0.8327, 0.0137], ["C", 0.0045, 0.3336, 0.0137], ["Si", 0.1667, 0.6667, 0.0573], ["Si", 0.3334, 0.0012, 0.057], ["Si", 0.1683, 0.167, 0.0561], ["Si", 0.3328, 0.4988, 0.0571], ["Si", 0.4998, 0.8336, 0.0583], ["Si", 0.5003, 0.3336, 0.0567], ["Si", 0.6672, 0.6656, 0.0575], ["Si", 0.8351, 0.0016, 0.0577], ["Si", 0.6676, 0.1674, 0.0571], ["Si", 0.8345, 0.5001, 0.0568], ["Si", 0.9998, 0.8331, 0.0567], ["Si", 0.0009, 0.3335, 0.0567], ["C", 0.1667, 0.5, 0.0714], ["C", 0.3333, 0.8333, 0.0714], ["C", 0.1667, 1.0, 0.0714], ["C", 0.3333, 0.3333, 0.0714], ["C", 0.5, 0.6667, 0.0714], ["C", 0.5, 0.1667, 0.0714], ["C", 0.6667, 0.5, 0.0714], ["C", 0.8333, 0.8333, 0.0714], ["C", 0.6667, 1.0, 0.0714], ["C", 0.8333, 0.3333, 0.0714], ["C", 0.0, 0.6667, 0.0714], ["C", 0.0, 0.1667, 0.0714], ["Si", 0.1667, 0.5, 0.1144], ["Si", 0.3333, 0.8333, 0.1144], ["Si", 0.1667, 1.0, 0.1144], ["Si", 0.3333, 0.3333, 0.1144], ["Si", 0.5, 0.6667, 0.1144], ["Si", 0.5, 0.1667, 0.1144], ["Si", 0.6667, 0.5, 0.1144], ["Si", 0.8333, 0.8333, 0.1144], ["Si", 0.6667, 1.0, 0.1144], ["Si", 0.8333, 0.3333, 0.1144], ["Si", 0.0, 0.6667, 0.1144], ["Si", 0.0, 0.1667, 0.1144], ["C", 0.1667, 0.6667, 0.1288], ["C", 0.3333, 0.0, 0.1288], ["C", 0.1667, 0.1667, 0.1288], ["C", 0.3333, 0.5, 0.1288], ["C", 0.5, 0.8333, 0.1288], ["C", 0.5, 0.3333, 0.1288], ["C", 0.6667, 0.6667, 0.1288], ["C", 0.8333, 0.0, 0.1288], ["C", 0.6667, 0.1667, 0.1288], ["C", 0.8333, 0.5, 0.1288], ["C", 0.0, 0.8333, 0.1288], ["C", 0.0, 0.3333, 0.1288], ["Si", 0.1667, 0.6667, 0.1716], ["Si", 0.3333, 0.0, 0.1716], ["Si", 0.1667, 0.1667, 0.1716], ["Si", 0.3333, 0.5, 0.1716], ["Si", 0.5, 0.8333, 0.1716], ["Si", 0.5, 0.3333, 0.1716], ["Si", 0.6667, 0.6667, 0.1716], ["Si", 0.8333, 0.0, 0.1716], ["Si", 0.6667, 0.1667, 0.1716], ["Si", 0.8333, 0.5, 0.1716], ["Si", 0.0, 0.8333, 0.1716], ["Si", 0.0, 0.3333, 0.1716], ["C", 1.0, 0.5, 0.1858], ["C", 0.1667, 0.8333, 0.1858], ["C", 0.0, 0.0, 0.1858], ["C", 0.1667, 0.3333, 0.1858], ["C", 0.3333, 0.6667, 0.1858], ["C", 0.3333, 0.1667, 0.1858], ["C", 0.5, 0.5, 0.1858], ["C", 0.6667, 0.8333, 0.1858], ["C", 0.5, 1.0, 0.1858], ["C", 0.6667, 0.3333, 0.1858], ["C", 0.8333, 0.6667, 0.1858], ["C", 0.8333, 0.1667, 0.1858], ["Si", 1.0, 0.5, 0.2288], ["Si", 0.1667, 0.8333, 0.2288], ["Si", 0.0, 0.0, 0.2288], ["Si", 0.1667, 0.3333, 0.2288], ["Si", 0.3333, 0.6667, 0.2288], ["Si", 0.3333, 0.1667, 0.2288], ["Si", 0.5, 0.5, 0.2288], ["Si", 0.6667, 0.8333, 0.2288], ["Si", 0.5, 1.0, 0.2288], ["Si", 0.6667, 0.3333, 0.2288], ["Si", 0.8333, 0.6667, 0.2288], ["Si", 0.8333, 0.1667, 0.2288], ["C", 0.1667, 0.6667, 0.2432], ["C", 0.3333, 0.0, 0.2432], ["C", 0.1667, 0.1667, 0.2432], ["C", 0.3333, 0.5, 0.2432], ["C", 0.5, 0.8333, 0.2432], ["C", 0.5, 0.3333, 0.2432], ["C", 0.6667, 0.6667, 0.2432], ["C", 0.8333, 0.0, 0.2432], ["C", 0.6667, 0.1667, 0.2432], ["C", 0.8333, 0.5, 0.2432], ["C", 0.0, 0.8333, 0.2432], ["C", 0.0, 0.3333, 0.2432], ["H", 0.1667, 0.6667, 0.2675], ["H", 0.3333, 0.0, 0.2675], ["H", 0.1667, 0.1667, 0.2675], ["H", 0.3333, 0.5, 0.2675], ["H", 0.5, 0.8333, 0.2675], ["H", 0.5, 0.3333, 0.2675], ["H", 0.6667, 0.6667, 0.2675], ["H", 0.8333, 0.0, 0.2675], ["H", 0.6667, 0.1667, 0.2675], ["H", 0.8333, 0.5, 0.2675], ["H", 0.0, 0.8333, 0.2675], ["H", 0.0, 0.3333, 0.2675], ["O", 0.982, 0.5023, 0.6597], ["O", 0.1514, 0.9113, 0.9026], ["Zn", 0.062, 0.4042, 0.7415], ["Zr", 0.2885, 0.27, 0.7436], ["O", 0.1683, 0.204, 0.8431], ["Zn", 0.3205, 0.8324, 0.9437], ["O", 0.1793, 0.3431, 0.9601], ["O", 0.4566, 0.9321, 0.8402], ["O", 0.2541, 0.6538, 0.8516], ["O", 0.4091, 0.194, 0.8444], ["N", 0.3668, 0.4908, 0.825], ["Zr", 0.6088, 0.8411, 0.7547], ["O", 0.3374, 0.1413, 0.7709], ["O", 0.8366, 0.1694, 0.6584], ["O", 0.4293, 0.3238, 0.7106], ["O", 0.845, 0.1701, 0.9614], ["N", 0.0039, 0.0067, 0.6645], ["N", 0.0889, 0.8577, 0.733], ["O", 0.8215, 0.8094, 0.908], ["Zr", 0.6879, 0.5011, 0.7612], ["O", 0.0948, 0.1105, 0.7227], ["N", 0.0137, 0.3483, 0.8357], ["O", 0.4249, 0.1793, 0.9002], ["O", 0.9179, 0.2302, 0.7166], ["O", 0.7282, 0.2924, 0.9025], ["Zn", 0.0625, 0.6794, 0.7527], ["O", 0.9361, 0.3061, 0.7786], ["Zn", 0.7992, 0.8912, 0.87], ["Zr", 0.2109, 0.4407, 0.8587], ["Zr", 0.8601, 0.2348, 0.8717], ["O", 0.3672, 0.0038, 0.7092], ["O", 0.4816, 0.7352, 0.7921], ["O", 0.8301, 0.6698, 0.6605], ["Zn", 0.3394, 0.5218, 0.6889], ["Zr", 0.597, 0.3406, 0.8673], ["O", 0.601, 0.4641, 0.8286], ["O", 0.1474, 0.8967, 0.8472], ["O", 0.1629, 0.8402, 0.9637], ["Zr", 0.6027, 0.6569, 0.8217], ["Zr", 0.2306, 0.0875, 0.8738], ["O", 0.802, 0.8577, 0.7172], ["O", 0.0138, 0.9725, 0.7944], ["Zr", 0.8827, 0.4236, 0.8124], ["Zr", 0.1161, 0.7239, 0.8765], ["O", 0.3531, 0.695, 0.662], ["Zn", 0.3256, 0.7713, 0.8129], ["Zn", 0.8665, 0.5251, 0.6912], ["O", 0.8711, 0.075, 0.8956], ["N", 0.9967, 0.0044, 0.9595], ["Zr", 0.9867, 0.8343, 0.934], ["Zr", 0.9827, 0.1655, 0.8078], ["Zr", 0.5531, 0.1488, 0.9297], ["Zr", 0.9971, 0.7866, 0.8149], ["Zr", 0.3312, 0.9517, 0.7583], ["Zr", 0.4579, 0.8261, 0.877], ["Zr", 0.1564, 0.9497, 0.6896], ["Zr", 0.7454, 0.1902, 0.7506], ["Zn", 0.3394, 0.53, 0.7796], ["O", 0.6587, 0.2665, 0.7218], ["Zr", 0.1921, 0.5253, 0.9301], ["N", 0.8327, 0.6433, 0.9591], ["Zn", 0.6132, 0.0902, 0.8195], ["O", 0.8188, 0.7712, 0.8358], ["O", 0.5636, 0.029, 0.7751], ["O", 0.184, 0.1908, 0.9074], ["O", 0.5103, 0.0209, 0.6604], ["N", 0.2736, 0.7275, 0.9066], ["O", 0.4978, 0.5024, 0.9616], ["O", 0.7014, 0.7128, 0.7733], ["N", 0.0303, 0.3781, 0.9013], ["O", 0.5157, 0.6929, 0.7118], ["O", 0.4746, 0.4292, 0.7716], ["Zn", 0.1821, 0.206, 0.6737], ["O", 0.3741, 0.1887, 0.96], ["O", 0.2607, 0.4566, 0.7378], ["O", 0.9864, 0.5206, 0.7259], ["O", 0.6811, 0.8537, 0.6617], ["O", 0.9515, 0.6349, 0.9052], ["O", 0.341, 0.6713, 0.9645], ["O", 0.1842, 0.2723, 0.7844], ["O", 0.4931, 0.9944, 0.9639], ["O", 0.6763, 0.3203, 0.9624], ["O", 0.8128, 0.0226, 0.7665], ["O", 0.3969, 0.8125, 0.7383], ["Zr", 0.9613, 0.9315, 0.7504], ["O", 0.8852, 0.6103, 0.7841], ["Zr", 0.855, 0.0432, 0.691], ["Zr", 0.9965, 0.1647, 0.9316], ["N", 0.7257, 0.2769, 0.8408], ["O", 0.5839, 0.7523, 0.8608], ["O", 0.9734, 0.606, 0.8404], ["O", 0.3255, 0.4801, 0.902], ["N", 0.3163, 0.1423, 0.6623], ["Zr", 0.3924, 0.3522, 0.926], ["Zn", 0.6846, 0.6272, 0.9271], ["Zn", 0.9994, 0.3553, 0.6802], ["O", 0.5111, 0.5277, 0.6608], ["O", 0.7357, 0.5648, 0.7178], ["O", 0.6699, 0.3467, 0.6598], ["O", 0.7121, 0.3375, 0.7786], ["N", 0.192, 0.7935, 0.7872], ["N", 0.178, 0.3738, 0.6639], ["Zr", 0.511, 0.2121, 0.6888], ["O", 0.6539, 0.995, 0.7156], ["Zr", 0.4598, 0.8612, 0.6943], ["O", 0.5595, 0.9995, 0.9039], ["Zr", 0.363, 0.3028, 0.8124], ["Zr", 0.6747, 0.6737, 0.6891], ["Zr", 0.8576, 0.4699, 0.9342], ["N", 0.5866, 0.4569, 0.9032], ["N", 0.0229, 0.5043, 0.9609], ["O", 0.1623, 0.8196, 0.6596], ["O", 0.8165, 0.0597, 0.8372]]}, "structure_after_r2scan": {"lattice_angstrom": [[9.228, 5.328, 0.0], [-9.228, 5.328, 0.0], [0.0, 0.0, 44.01]], "sites_fractional": [["Si", 0.9943, 0.5025, 0.6231], ["Si", 0.168, 0.8323, 0.6219], ["Si", 0.0003, 0.0021, 0.6246], ["Si", 0.1706, 0.3463, 0.6243], ["Si", 0.336, 0.6728, 0.6232], ["Si", 0.3314, 0.1659, 0.6243], ["Si", 0.5059, 0.5054, 0.6229], ["Si", 0.6684, 0.8374, 0.6231], ["Si", 0.5026, 0.0048, 0.6229], ["Si", 0.6668, 0.3374, 0.6221], ["Si", 0.8356, 0.6718, 0.6221], ["Si", 0.8352, 0.1717, 0.6221], ["C", 0.1664, 0.6656, 0.6087], ["C", 0.3346, 0.0016, 0.6086], ["C", 0.1668, 0.1726, 0.6101], ["C", 0.3384, 0.5068, 0.6092], ["C", 0.5021, 0.8379, 0.609], ["C", 0.4985, 0.3348, 0.6091], ["C", 0.669, 0.6718, 0.6082], ["C", 0.8345, 0.0028, 0.6089], ["C", 0.668, 0.1706, 0.6084], ["C", 0.8317, 0.5036, 0.608], ["C", 0.0029, 0.8373, 0.6086], ["C", 0.0017, 0.3388, 0.609], ["Si", 0.1665, 0.6659, 0.5657], ["Si", 0.3336, 0.0004, 0.5657], ["Si", 0.1665, 0.1678, 0.5664], ["Si", 0.3341, 0.5009, 0.5659], ["Si", 0.5004, 0.834, 0.5657], ["Si", 0.4992, 0.3333, 0.5659], ["Si", 0.6669, 0.6676, 0.5655], ["Si", 0.8337, 0.0002, 0.5658], ["Si", 0.6666, 0.1671, 0.5655], ["Si", 0.8329, 0.5005, 0.5654], ["Si", 0.0004, 0.8343, 0.5657], ["Si", 0.0006, 0.3342, 0.5658], ["C", 0.1667, 0.5, 0.5513], ["C", 0.3333, 0.8333, 0.5513], ["C", 0.1667, 1.0, 0.5513], ["C", 0.3333, 0.3333, 0.5513], ["C", 0.5, 0.6667, 0.5513], ["C", 0.5, 0.1667, 0.5513], ["C", 0.6667, 0.5, 0.5513], ["C", 0.8333, 0.8333, 0.5513], ["C", 0.6667, 1.0, 0.5513], ["C", 0.8333, 0.3333, 0.5513], ["C", 0.0, 0.6667, 0.5513], ["C", 0.0, 0.1667, 0.5513], ["Si", 0.1667, 0.5, 0.5083], ["Si", 0.3333, 0.8333, 0.5083], ["Si", 0.1667, 1.0, 0.5083], ["Si", 0.3333, 0.3333, 0.5083], ["Si", 0.5, 0.6667, 0.5083], ["Si", 0.5, 0.1667, 0.5083], ["Si", 0.6667, 0.5, 0.5083], ["Si", 0.8333, 0.8333, 0.5083], ["Si", 0.6667, 1.0, 0.5083], ["Si", 0.8333, 0.3333, 0.5083], ["Si", 0.0, 0.6667, 0.5083], ["Si", 0.0, 0.1667, 0.5083], ["C", 0.1667, 0.6667, 0.4939], ["C", 0.3333, 0.0, 0.4939], ["C", 0.1667, 0.1667, 0.4939], ["C", 0.3333, 0.5, 0.4939], ["C", 0.5, 0.8333, 0.4939], ["C", 0.5, 0.3333, 0.4939], ["C", 0.6667, 0.6667, 0.4939], ["C", 0.8333, 0.0, 0.4939], ["C", 0.6667, 0.1667, 0.4939], ["C", 0.8333, 0.5, 0.4939], ["C", 0.0, 0.8333, 0.4939], ["C", 0.0, 0.3333, 0.4939], ["Si", 0.1667, 0.6667, 0.451], ["Si", 0.3333, 0.0, 0.451], ["Si", 0.1667, 0.1667, 0.451], ["Si", 0.3333, 0.5, 0.451], ["Si", 0.5, 0.8333, 0.451], ["Si", 0.5, 0.3333, 0.451], ["Si", 0.6667, 0.6667, 0.451], ["Si", 0.8333, 0.0, 0.451], ["Si", 0.6667, 0.1667, 0.451], ["Si", 0.8333, 0.5, 0.451], ["Si", 0.0, 0.8333, 0.451], ["Si", 0.0, 0.3333, 0.451], ["C", 1.0, 0.5, 0.4369], ["C", 0.1667, 0.8333, 0.4369], ["C", 0.0, 0.0, 0.4369], ["C", 0.1667, 0.3333, 0.4369], ["C", 0.3333, 0.6667, 0.4369], ["C", 0.3333, 0.1667, 0.4369], ["C", 0.5, 0.5, 0.4369], ["C", 0.6667, 0.8333, 0.4369], ["C", 0.5, 1.0, 0.4369], ["C", 0.6667, 0.3333, 0.4369], ["C", 0.8333, 0.6667, 0.4369], ["C", 0.8333, 0.1667, 0.4369], ["Si", 1.0, 0.5, 0.3938], ["Si", 0.1667, 0.8333, 0.3938], ["Si", 0.0, 0.0, 0.3938], ["Si", 0.1667, 0.3333, 0.3938], ["Si", 0.3333, 0.6667, 0.3938], ["Si", 0.3333, 0.1667, 0.3938], ["Si", 0.5, 0.5, 0.3938], ["Si", 0.6667, 0.8333, 0.3938], ["Si", 0.5, 1.0, 0.3938], ["Si", 0.6667, 0.3333, 0.3938], ["Si", 0.8333, 0.6667, 0.3938], ["Si", 0.8333, 0.1667, 0.3938], ["C", 0.1667, 0.6667, 0.3795], ["C", 0.3333, 0.0, 0.3795], ["C", 0.1667, 0.1667, 0.3795], ["C", 0.3333, 0.5, 0.3795], ["C", 0.5, 0.8333, 0.3795], ["C", 0.5, 0.3333, 0.3795], ["C", 0.6667, 0.6667, 0.3795], ["C", 0.8333, 0.0, 0.3795], ["C", 0.6667, 0.1667, 0.3795], ["C", 0.8333, 0.5, 0.3795], ["C", 0.0, 0.8333, 0.3795], ["C", 0.0, 0.3333, 0.3795], ["H", 0.1667, 0.6667, 0.3552], ["H", 0.3333, 0.0, 0.3552], ["H", 0.1667, 0.1667, 0.3552], ["H", 0.3333, 0.5, 0.3552], ["H", 0.5, 0.8333, 0.3552], ["H", 0.5, 0.3333, 0.3552], ["H", 0.6667, 0.6667, 0.3552], ["H", 0.8333, 0.0, 0.3552], ["H", 0.6667, 0.1667, 0.3552], ["H", 0.8333, 0.5, 0.3552], ["H", 0.0, 0.8333, 0.3552], ["H", 0.0, 0.3333, 0.3552], ["Si", 0.002, 0.4968, 0.9994], ["Si", 0.1608, 0.8292, 0.0002], ["Si", 0.9963, 0.9927, 0.9978], ["Si", 0.164, 0.3274, 0.9983], ["Si", 0.3291, 0.6596, 0.0004], ["Si", 0.3362, 0.1639, 0.9977], ["Si", 0.493, 0.4933, 0.998], ["Si", 0.6663, 0.8303, 0.0073], ["Si", 0.4953, 0.9951, 0.0008], ["Si", 0.6652, 0.3266, 0.9999], ["Si", 0.8292, 0.653, 0.9978], ["Si", 0.8313, 0.1643, 0.9991], ["C", 0.1662, 0.6652, 0.0146], ["C", 0.3303, 0.9967, 0.0141], ["C", 0.1663, 0.1616, 0.0121], ["C", 0.3296, 0.4938, 0.0138], ["C", 0.4977, 0.8287, 0.0142], ["C", 0.5, 0.3313, 0.0133], ["C", 0.6634, 0.6604, 0.0125], ["C", 0.8329, 0.9983, 0.0142], ["C", 0.6637, 0.1604, 0.0141], ["C", 0.8319, 0.4923, 0.0142], ["C", 0.993, 0.8261, 0.0136], ["C", 0.9993, 0.3282, 0.0139], ["Si", 0.166, 0.666, 0.0571], ["Si", 0.3325, 0.0002, 0.0569], ["Si", 0.167, 0.1656, 0.056], ["Si", 0.3317, 0.4978, 0.0568], ["Si", 0.4991, 0.8327, 0.058], ["Si", 0.4995, 0.3328, 0.0565], ["Si", 0.6662, 0.665, 0.0573], ["Si", 0.8341, 0.0006, 0.0577], ["Si", 0.6664, 0.1662, 0.057], ["Si", 0.8336, 0.4988, 0.0568], ["Si", 0.9988, 0.8318, 0.0565], ["Si", 0.0001, 0.3327, 0.0567], ["C", 0.1667, 0.5, 0.0714], ["C", 0.3333, 0.8333, 0.0714], ["C", 0.1667, 1.0, 0.0714], ["C", 0.3333, 0.3333, 0.0714], ["C", 0.5, 0.6667, 0.0714], ["C", 0.5, 0.1667, 0.0714], ["C", 0.6667, 0.5, 0.0714], ["C", 0.8333, 0.8333, 0.0714], ["C", 0.6667, 1.0, 0.0714], ["C", 0.8333, 0.3333, 0.0714], ["C", 0.0, 0.6667, 0.0714], ["C", 0.0, 0.1667, 0.0714], ["Si", 0.1667, 0.5, 0.1144], ["Si", 0.3333, 0.8333, 0.1144], ["Si", 0.1667, 1.0, 0.1144], ["Si", 0.3333, 0.3333, 0.1144], ["Si", 0.5, 0.6667, 0.1144], ["Si", 0.5, 0.1667, 0.1144], ["Si", 0.6667, 0.5, 0.1144], ["Si", 0.8333, 0.8333, 0.1144], ["Si", 0.6667, 1.0, 0.1144], ["Si", 0.8333, 0.3333, 0.1144], ["Si", 0.0, 0.6667, 0.1144], ["Si", 0.0, 0.1667, 0.1144], ["C", 0.1667, 0.6667, 0.1288], ["C", 0.3333, 0.0, 0.1288], ["C", 0.1667, 0.1667, 0.1288], ["C", 0.3333, 0.5, 0.1288], ["C", 0.5, 0.8333, 0.1288], ["C", 0.5, 0.3333, 0.1288], ["C", 0.6667, 0.6667, 0.1288], ["C", 0.8333, 0.0, 0.1288], ["C", 0.6667, 0.1667, 0.1288], ["C", 0.8333, 0.5, 0.1288], ["C", 0.0, 0.8333, 0.1288], ["C", 0.0, 0.3333, 0.1288], ["Si", 0.1667, 0.6667, 0.1716], ["Si", 0.3333, 0.0, 0.1716], ["Si", 0.1667, 0.1667, 0.1716], ["Si", 0.3333, 0.5, 0.1716], ["Si", 0.5, 0.8333, 0.1716], ["Si", 0.5, 0.3333, 0.1716], ["Si", 0.6667, 0.6667, 0.1716], ["Si", 0.8333, 0.0, 0.1716], ["Si", 0.6667, 0.1667, 0.1716], ["Si", 0.8333, 0.5, 0.1716], ["Si", 0.0, 0.8333, 0.1716], ["Si", 0.0, 0.3333, 0.1716], ["C", 1.0, 0.5, 0.1858], ["C", 0.1667, 0.8333, 0.1858], ["C", 0.0, 0.0, 0.1858], ["C", 0.1667, 0.3333, 0.1858], ["C", 0.3333, 0.6667, 0.1858], ["C", 0.3333, 0.1667, 0.1858], ["C", 0.5, 0.5, 0.1858], ["C", 0.6667, 0.8333, 0.1858], ["C", 0.5, 1.0, 0.1858], ["C", 0.6667, 0.3333, 0.1858], ["C", 0.8333, 0.6667, 0.1858], ["C", 0.8333, 0.1667, 0.1858], ["Si", 1.0, 0.5, 0.2288], ["Si", 0.1667, 0.8333, 0.2288], ["Si", 0.0, 0.0, 0.2288], ["Si", 0.1667, 0.3333, 0.2288], ["Si", 0.3333, 0.6667, 0.2288], ["Si", 0.3333, 0.1667, 0.2288], ["Si", 0.5, 0.5, 0.2288], ["Si", 0.6667, 0.8333, 0.2288], ["Si", 0.5, 1.0, 0.2288], ["Si", 0.6667, 0.3333, 0.2288], ["Si", 0.8333, 0.6667, 0.2288], ["Si", 0.8333, 0.1667, 0.2288], ["C", 0.1667, 0.6667, 0.2432], ["C", 0.3333, 0.0, 0.2432], ["C", 0.1667, 0.1667, 0.2432], ["C", 0.3333, 0.5, 0.2432], ["C", 0.5, 0.8333, 0.2432], ["C", 0.5, 0.3333, 0.2432], ["C", 0.6667, 0.6667, 0.2432], ["C", 0.8333, 0.0, 0.2432], ["C", 0.6667, 0.1667, 0.2432], ["C", 0.8333, 0.5, 0.2432], ["C", 0.0, 0.8333, 0.2432], ["C", 0.0, 0.3333, 0.2432], ["H", 0.1667, 0.6667, 0.2675], ["H", 0.3333, 0.0, 0.2675], ["H", 0.1667, 0.1667, 0.2675], ["H", 0.3333, 0.5, 0.2675], ["H", 0.5, 0.8333, 0.2675], ["H", 0.5, 0.3333, 0.2675], ["H", 0.6667, 0.6667, 0.2675], ["H", 0.8333, 0.0, 0.2675], ["H", 0.6667, 0.1667, 0.2675], ["H", 0.8333, 0.5, 0.2675], ["H", 0.0, 0.8333, 0.2675], ["H", 0.0, 0.3333, 0.2675], ["O", 0.9732, 0.4989, 0.66], ["O", 0.1184, 0.878, 0.9017], ["Zn", 0.0432, 0.3441, 0.746], ["Zr", 0.3029, 0.2683, 0.7432], ["O", 0.1078, 0.1319, 0.8396], ["Zn", 0.3052, 0.8171, 0.9428], ["O", 0.1662, 0.3261, 0.9599], ["O", 0.4181, 0.8993, 0.8404], ["O", 0.2197, 0.6201, 0.8508], ["O", 0.369, 0.1623, 0.8441], ["N", 0.3178, 0.4315, 0.8248], ["Zr", 0.581, 0.7996, 0.756], ["O", 0.3094, 0.1064, 0.7719], ["O", 0.8368, 0.1725, 0.6593], ["O", 0.484, 0.3222, 0.7205], ["O", 0.8347, 0.1611, 0.9622], ["N", 0.9992, 0.0013, 0.6644], ["N", 0.0773, 0.8468, 0.7334], ["O", 0.7931, 0.7827, 0.9089], ["Zr", 0.6535, 0.4645, 0.759], ["O", 0.1475, 0.1109, 0.7177], ["N", 0.9764, 0.306, 0.8375], ["O", 0.3872, 0.1462, 0.9], ["O", 0.9199, 0.1542, 0.725], ["O", 0.7008, 0.2684, 0.9022], ["Zn", 0.0264, 0.6473, 0.748], ["O", 0.9006, 0.2641, 0.7807], ["Zn", 0.7634, 0.8551, 0.8706], ["Zr", 0.1788, 0.4167, 0.8588], ["Zr", 0.8241, 0.2041, 0.873], ["O", 0.3605, 0.9861, 0.7095], ["O", 0.4523, 0.7041, 0.7943], ["O", 0.8321, 0.6767, 0.6592], ["Zn", 0.3642, 0.5206, 0.6835], ["Zr", 0.5624, 0.3074, 0.8665], ["O", 0.5919, 0.4472, 0.8333], ["O", 0.1104, 0.8566, 0.8458], ["O", 0.1519, 0.8323, 0.9632], ["Zr", 0.576, 0.6208, 0.823], ["Zr", 0.1927, 0.0493, 0.8736], ["O", 0.8138, 0.8521, 0.7173], ["O", 0.975, 0.9242, 0.7926], ["Zr", 0.8425, 0.3838, 0.8118], ["Zr", 0.0802, 0.6894, 0.8753], ["O", 0.3465, 0.6847, 0.6611], ["Zn", 0.2927, 0.7394, 0.8123], ["Zn", 0.8236, 0.4364, 0.6935], ["O", 0.8466, 0.051, 0.8962], ["N", 0.9786, 0.9871, 0.9593], ["Zr", 0.961, 0.8105, 0.9345], ["Zr", 0.9339, 0.1118, 0.8104], ["Zr", 0.5262, 0.1366, 0.9301], ["Zr", 0.965, 0.7465, 0.8117], ["Zr", 0.2978, 0.9156, 0.7578], ["Zr", 0.4315, 0.8042, 0.8774], ["Zr", 0.1473, 0.9378, 0.6901], ["Zr", 0.7208, 0.1462, 0.7512], ["Zn", 0.3135, 0.5017, 0.7834], ["O", 0.694, 0.24, 0.7142], ["Zr", 0.1744, 0.5086, 0.9306], ["N", 0.8188, 0.6239, 0.9594], ["Zn", 0.5828, 0.0487, 0.8195], ["O", 0.788, 0.7452, 0.8344], ["O", 0.5357, 0.9947, 0.7745], ["O", 0.1538, 0.1676, 0.9052], ["O", 0.5076, 0.0099, 0.6608], ["N", 0.2458, 0.7046, 0.9058], ["O", 0.4814, 0.4883, 0.961], ["O", 0.6498, 0.657, 0.7732], ["N", 0.9947, 0.3595, 0.9042], ["O", 0.5146, 0.6714, 0.7112], ["O", 0.4453, 0.3867, 0.7777], ["Zn", 0.1683, 0.1962, 0.6754], ["O", 0.3612, 0.1747, 0.9603], ["O", 0.2512, 0.4314, 0.7425], ["O", 0.9996, 0.4787, 0.7232], ["O", 0.6714, 0.8414, 0.6614], ["O", 0.9172, 0.6049, 0.9042], ["O", 0.3311, 0.6616, 0.9636], ["O", 0.1185, 0.1904, 0.7772], ["O", 0.482, 0.9839, 0.9635], ["O", 0.6659, 0.3072, 0.9623], ["O", 0.7777, 0.978, 0.7711], ["O", 0.3721, 0.7788, 0.7371], ["Zr", 0.9787, 0.9721, 0.7491], ["O", 0.8564, 0.5674, 0.7813], ["Zr", 0.8335, 0.0281, 0.688], ["Zr", 0.9739, 0.1446, 0.9318], ["N", 0.6878, 0.2385, 0.8405], ["O", 0.5476, 0.7164, 0.8614], ["O", 0.9381, 0.5673, 0.8391], ["O", 0.2966, 0.4543, 0.9014], ["N", 0.323, 0.1514, 0.6636], ["Zr", 0.3625, 0.3268, 0.9261], ["Zn", 0.6626, 0.5939, 0.9281], ["Zn", 0.0712, 0.4347, 0.6861], ["O", 0.5241, 0.5227, 0.6604], ["O", 0.7497, 0.5486, 0.7178], ["O", 0.6597, 0.3345, 0.6595], ["O", 0.6791, 0.299, 0.7748], ["N", 0.1583, 0.7543, 0.7857], ["N", 0.1845, 0.3732, 0.6645], ["Zr", 0.5062, 0.1889, 0.6887], ["O", 0.6374, 0.9631, 0.7172], ["Zr", 0.4478, 0.8418, 0.6947], ["O", 0.5297, 0.9804, 0.9036], ["Zr", 0.2925, 0.2316, 0.8106], ["Zr", 0.6956, 0.6682, 0.6908], ["Zr", 0.8455, 0.4415, 0.9333], ["N", 0.5568, 0.4189, 0.9053], ["N", 0.0136, 0.4948, 0.9612], ["O", 0.1676, 0.8197, 0.6589], ["O", 0.7646, 0.0181, 0.8387]]}, "definitions": "The barrier for holes is the channel's valence edge less the insulator's, and that for electrons is the insulator's conduction edge less the channel's. By our own rule, the glass's valence edge passes over one filled level for every 20 anions, which in oxides usually puts it 0.2 to 0.7 eV under the highest, and with nitrogen can put it further. Its conduction edge passes over up to as many empty levels that are spread over fewer than ten atoms.", "run_times": ["r²SCAN and HSE06 on the channel's crystal (8 atoms): 8 s on 16 vCPUs (Intel Xeon).", "melt, quench and vibrations of the glass with PET-MAD, 6 runs (109 atoms): 2,217 to 3,262 s each on 4 vCPUs (AMD EPYC).", "r²SCAN relaxation of the glass in the DFT code, 6 runs (109 atoms): 235 to 1,387 s each on 16 vCPUs (AMD EPYC, Intel Xeon).", "levels of the glass in the DFT code, once with HSE06 and twice with dielectric-dependent PBE0, 6 runs (109 atoms): 264 to 502 s each on 16 vCPUs (AMD EPYC, Intel Xeon).", "melt and quench of the insulator on the channel with PET-MAD, 10 runs (281 atoms): 1,092 to 2,116 s each on 16 vCPUs (AMD EPYC, Intel Xeon).", "r²SCAN relaxation of the stack in the DFT code, 10 runs (377 atoms): 192 to 466 s each on 16 vCPUs (AMD EPYC, Intel Xeon)."]}